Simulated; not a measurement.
{"formula": "CaScBi", "space_group": "I4/mmm", "property": "electric field gradients and quadrupole couplings", "method": {"name": "r²SCAN+rVV10", "program": "dft", "known_error": "In our tests on 74 crystals, none a known magnet or with a U, 83 quadrupole couplings lay typically 10% from the measured ones, but small ones can be far off, and in four salts with nearly degenerate d orbitals Fe's Mössbauer splittings were mostly 1.6 to 3 times too large."}, "notes": ["The gradients are for atoms at rest. Vzz is the tensor's principal value of largest size. A coupling is the size of eQVzz/h, for the isotope's tabulated quadrupole moment Q (Stone, IAEA, INDC(NDS)-0833, 2021, and for Bi arXiv:2503.19488). The gradients are calculated with harder PAW data than usual, which can change the gradients at elements other than Bi by about a tenth.", "Spin–orbit coupling is left out, which can move the gradients at and beside Bi. In our tests it moved some heavy elements' by next to nothing, and Bi's in Bi₂Se₃ by over half.", "The gradients are those of the magnetic state, whose order, uneven filling of the orbitals or slight distortion can give a site a gradient or an asymmetry that the structure's symmetry forbids. Where it makes a site's atoms differ, the largest is given. An NQR line leaves out the hyperfine field of that order, which would split it.", "The remaining notes are on the crystal's structure and ground state.", "r²SCAN+rVV10 can give a metal moments that are too large, or that the real one lacks, and can choose the wrong order."], "caution": "Some of these results are doubtful; see the notes after them.", "values": {"sites": {"Ca": {"Vzz_1e21_V_per_m2": -1.29, "asymmetry": 0.0, "isotope": "43Ca", "quadrupole_coupling_size_MHz": 1.27, "highest_NQR_line_MHz": 0.273}, "Sc": {"Vzz_1e21_V_per_m2": -3.75, "asymmetry": 0.6, "isotope": "45Sc", "quadrupole_coupling_size_MHz": 19.9, "highest_NQR_line_MHz": 4.11}, "Bi": {"Vzz_1e21_V_per_m2": 0.23, "asymmetry": 0.0, "Vzz_axis": "along c (towards a neighbouring Ca)", "isotope": "209Bi", "quadrupole_coupling_size_MHz": 2.3, "highest_NQR_line_MHz": 0.384}}}, "structure": {"cell": {"a": 4.569, "c": 16.435}, "sites": [["Ca", "4e", 0, 0, 0.17], ["Sc", "4c", 0, 0.5, 0], ["Bi", "4e", 0, 0, 0.3692]], "relaxed_in": "r²SCAN+rVV10", "starting_structure": "a calculated one from the Alexandria database"}, "ground_state": {"method": "r²SCAN+rVV10", "program": "dft", "energy_above_hull_meV_per_atom": 0, "magnetic_order": "ferromagnetic", "kind_of_order_is_decided_in_this_method": false}, "notes_on_the_results": {"notes": ["At Bi, a coarser mesh of k-points changes the gradient by 8%.", "By Löwdin's projections, Bi's p orbital along the axis of Vzz holds 1.41 electrons, and the two across it 1.40 each on average. These counts move charge from anions to cations, so they compare only between sites with like neighbours, and to about 0.03 electron. In our tests an imbalance of under 0.2 electron followed the gradient poorly.", "At Ca and Sc, a coarser mesh of k-points may change the gradient by up to a quarter, or by 0.04 × 10²¹ V/m² where it is small.", "The remaining notes are on the crystal's structure and ground state.", "The magnetic order is undecided, since the lowest states are too close to rank with confidence."]}, "run_times": {"this_property": ["r²SCAN+rVV10 single point with electric field gradients, 2 runs (6 atoms, spin-polarised, 800 eV cutoff): 44 s (1,125 k-points) and 83 s (2,352 k-points) on 16 vCPUs (AMD EPYC).", "r²SCAN+rVV10 single point (6 atoms, 512 k-points, spin-polarised): 72 s on 4 vCPUs (AMD EPYC).", "Together these used 39 vCPU-minutes."]}}